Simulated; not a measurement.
{"formula": "Ba5Sb3", "space_group": "P6_3/mcm", "property": "surface energy and band edges", "of": {"face": "(1 0 -1 0)", "terminations": ["half a plane of Ba, with Ba at 0.67 Å and Sb at 1.17 Å beneath it as cut", "half a plane of Ba, with BaSb at 2.23 Å beneath it as cut"]}, "method": {"name": "r²SCAN+rVV10 on a slab", "program": "dft"}, "notes": ["The cut leaves half of one plane on each side, and a face that ends in a whole plane can have very different values.", "The slab's two sides differ, so its energy and stress are their means, and any pair of numbers is in the order of the terminations.", "The slab is bare and stoichiometric. A learned potential (PET-OMat) chose its cut and starting positions, from which r²SCAN+rVV10 relaxed it, with its middle held.", "The values leave out spin–orbit coupling.", "The remaining notes are on the crystal's structure and ground state.", "r²SCAN+rVV10 can choose the wrong magnetic order, or give one to a crystal that really has none."], "caution": "Some of these results are doubtful; see the notes after them.", "values": {"mean_surface_energy_J_per_m2": null, "ionisation_energy_eV": null, "electron_affinity_eV": null}, "structure": {"cell": {"a": 10.052, "c": 7.751}, "sites": [["Ba", "4d", "1/3", "2/3", 0], ["Ba", "6g", 0.2559, 0, 0.25], ["Sb", "6g", 0.6096, 0, 0.25]], "relaxed_in": "r²SCAN+rVV10", "starting_structure": "a calculated one from the Materials Project", "slab": {"atoms": 64, "thickness_A": 17.4, "surface_cell": {"a": 10.05, "b": 15.5, "gamma": 90.0}}}, "ground_state": {"method": "r²SCAN+rVV10", "program": "dft", "energy_above_hull_meV_per_atom": 0, "magnetic_order": "ferromagnetic", "kind_of_order_is_decided_in_this_method": false}, "notes_on_the_results": {"notes": ["More than 3.5 Å below the face, neighbouring atoms move 1.9 Å against each other as the slab relaxes, so it may no longer be a piece of this crystal. So its figures are unreliable, and none is given as a value.", "The cut breaks 12.8 Ba–Ba (4.27 to 4.46 Å) and 11.6 Ba–Sb (3.45 to 3.66 Å) bonds per nm², besides 2.6 Ba–Sb (4.10 Å) contacts, for the two new faces together.", "The remaining notes are on the crystal's structure and ground state.", "The magnetic order is undecided, since a rougher run with opposed spins, which are slight within the atomic spheres, ended near or below parallel spins and wasn't followed up.", "In r²SCAN+rVV10, a gap as narrow as this crystal's is often half the real one, or less."], "on_the_method": {"known_error": "None applies, since it gives no value."}}, "run_times": {"this_property": ["The learned potential PET-OMat, first guess at the structure, which DFT may not use (16 atoms): 10 s on 4 vCPUs (Intel Xeon).", "The learned potential PET-OMat, screening and relaxations of candidate slabs, 3 runs (at most 96 atoms): from 57 s (1 face) to 5.2 min (12 faces) on 16 vCPUs (AMD EPYC), summing to 7.3 min.", "r²SCAN+rVV10 single point, 22 runs (spin-polarised): from 14 s (16 atoms, 45 k-points) to 6.0 min (48 atoms, 30 k-points, cell with vacuum) on 16 vCPUs (AMD EPYC), summing to 47 min.", "r²SCAN+rVV10 single point (96 atoms, 24 k-points, spin-polarised, cell with vacuum): 20 min on 32 vCPUs (Intel Xeon).", "r²SCAN+rVV10 relaxation in a fixed cell, 10 runs (spin-polarised, cell with vacuum): from 45 s (32 atoms, 16 k-points, 2 steps) to 7.5 min (64 atoms, 6 k-points, 8 steps) on 16 vCPUs (AMD EPYC), summing to 23 min.", "HSE06 single point with band energies, 2 runs (16 atoms, 12 k-points, spin-polarised): 36 s (bands at 2 k-points) and 60 s (bands at 3 k-points) on 16 vCPUs (AMD EPYC).", "r²SCAN+rVV10 single point with band energies (16 atoms, 12 k-points, bands at 1 k-point, spin-polarised): 20 s on 4 vCPUs (AMD EPYC).", "r²SCAN+rVV10 single point with band energies (16 atoms, 36 k-points, bands at 1 k-point, spin-polarised): 13 s on 16 vCPUs (AMD EPYC).", "HSE06 single point, 2 runs (32 atoms, 4 k-points, spin-polarised, cell with vacuum): 28 to 29 min each on 32 vCPUs (AMD EPYC).", "HSE06 single point, unfinished (32 atoms, 6 k-points, spin-polarised, cell with vacuum): 5.0 h on 16 vCPUs (AMD EPYC).", "Together these used 142 vCPU-hours.", "These runs were for 5 cuts of its faces together."]}}